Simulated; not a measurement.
{"formula": "CdTeAt", "space_group": "C2/m", "property": "refractive index and optical absorption", "method": {"name": "r²SCAN with spin–orbit coupling, by independent particles, with the shift that would give HSE06's gap without the coupling, and without excitons, local fields or phonons", "program": "dft", "known_error": "In our tests it missed 15 measured gaps of compounds of Tl, Pb or Bi by 0.4 eV on average, mostly too low, and eight refractive indices were 4% too high."}, "notes": ["Each transition is smeared by 0.1 eV, which limits how well an onset is placed.", "Local fields would lower the index and the absorption most for light polarised perpendicular to its layers. In our tests on four layered semiconductors, that index less the one within the layers was 0.2 to 0.6 too high, so a large birefringence may be half the real one, and a small one many times too small or of the wrong sign.", "The remaining notes are on the crystal's structure and ground state.", "Nearly all the compounds of At from which the hull is built are copies of like elements' compounds, so a missing competing phase is likelier than usual.", "Spin–orbit coupling, left out unless a result names it, is strong in At. In our r²SCAN tests it raised four astatides' formation energies by 0.2 eV per At atom, lowered KAtF₄'s by as much, and narrowed the astatides' gaps by up to 0.9 eV.", "Without spin–orbit coupling, a narrow gap in r²SCAN+rVV10 of a compound of Sb, Te, Hg or Tl can be too wide as well as too narrow.", "With spin–orbit coupling a gap in r²SCAN+rVV10 is usually too narrow, so it needn't be nearer the real one than the gap without."], "caution": "Some of these results are doubtful; see the notes after them.", "structure": {"cell": {"a": 13.095, "b": 4.491, "c": 7.891, "beta": 97.1}, "sites": [["Cd", "4i", 0.0644, 0, 0.2861], ["Te", "4i", 0.3993, 0, 0.9153], ["At", "4i", 0.1524, 0, 0.6442]], "relaxed_in": "r²SCAN+rVV10", "starting_structure": "a guess, made by putting other elements into another crystal's structure, with its cell estimated from like compounds, by learned potentials and a fit to DFT's volumes"}, "values": {"refractive_index_at_long_wavelengths": 2.76, "electronic_permittivity": 7.76, "refractive_index_at_589_nm": 3.39, "refractive_index_at_589_nm_by_polarisation": {"along b": 2.71, "at 30° from c": 2.86, "at 37° from a": 4.6}, "birefringence_at_long_wavelengths": 0.796, "birefringence_at_589_nm": 1.897, "abbe_number": null, "onset_of_direct_absorption_at_1_per_μm_eV": 1.54, "onset_above_band_gap_eV": 0.17, "onset_of_direct_absorption_at_10_per_μm_eV": 2.12, "direct_absorption_at_589_nm_per_μm": 9.6, "efficiency_of_an_ideal_solar_cell_0.5_μm_thick_by_direct_absorption_percent": 26.5}, "ground_state": {"method": "r²SCAN+rVV10", "program": "dft", "energy_above_hull_meV_per_atom": 30, "magnetic_order": "none"}, "notes_on_the_results": {"notes": ["Every transition is moved up by 0.38 eV, which without the coupling would make the least direct gap 1.81 eV, as in HSE06. The coupling narrows r²SCAN's least direct gap by 0.33 eV, to 1.10 eV, which the shift makes 1.49 eV. It narrows r²SCAN's band gap by 0.16 eV, and the same change turns the 1.53 eV in HSE06 into 1.37 eV.", "Some polarisation reaches 1 per μm at 1.52 eV, and at 1.66 eV all of them do, a spread of 0.15 eV. The first polarisation lies at 36° from c and the last at 28° from a, 76° apart. In between, the strongest absorption falls back to 1.9 per μm, at 1.66 eV.", "Up to 8 eV, the mean ε₂, smoothed by 0.1 eV, has peaks of 8.9 at 2.7 eV, 7.6 at 4.2 eV and 6.8 at 5.9 eV.", "Light of 589 nm lies above the direct gap, so the index there is the real part of a complex one, which we haven't tested and which can change fast with the wavelength. The mean index rises by 0.1607 from 656 to 486 nm, for an Abbe number of 14.9, which doesn't count, since the crystal absorbs at or near those wavelengths.", "The mean indices, the absorption, its onsets and the efficiency are from n and k averaged over the three principal polarisations, whose permittivities are the eigenvalues of the complex tensor. The electronic permittivity is the mean of those eigenvalues in the static limit, and so needn't be the mean index squared. At 589 nm the three polarisations have indices of 2.71, 2.86 and 4.60, and coefficients 4πk/λ of 4.8, 5.8 and 18 per μm. The onsets that are given for single polarisations are for linear ones, which needn't be these. Where the polarisations differ much, a real film or powder can be far from their mean, depending on its grains' size and orientation.", "Sunlight (AM1.5G) offers 34.0 mA/cm² above the band gap of 1.37 eV, of which a film 500 nm thick on a mirror, with no reflection at its front, absorbs 26.9 by direct transitions. With only the radiative loss of a perfect absorber with that gap, a film's efficiency would be 26.5%.", "Without the coupling, by the same functional and shift, absorption would reach 1 per μm at 2.14 eV, which is 0.61 eV above its band gap of 1.53 eV; the spread between polarisations would be 0.42 eV; at 589 nm the absorption would be 0.78 per μm and the index 3.07; a film's efficiency would be 14.9%."]}, "run_times": {"this_property": ["r²SCAN single point, 2 runs (6 atoms): 11 s (45 k-points) and 31 s (200 k-points) on 4 vCPUs (Intel Xeon).", "r²SCAN single point with band energies, 4 runs (6 atoms, 45 k-points): from 15 s (bands at 11 k-points) to 42 s (bands at 104 k-points) on 4 vCPUs (Intel Xeon), summing to 95 s.", "HSE06 single point with band energies (6 atoms, 72 k-points, bands at 4 k-points): 38 s on 16 vCPUs (Intel Xeon).", "r²SCAN+SOC single point with band energies (6 atoms, 45 k-points, with a search for the band edges over many further k-points): 2.1 min on 16 vCPUs (AMD EPYC).", "r²SCAN+SOC single point with independent-particle optics (6 atoms, 225 k-points, 1,800-point k-mesh for the optics, 80 empty bands): 52 min on 16 vCPUs (Intel Xeon).", "r²SCAN single point with independent-particle optics (6 atoms, 225 k-points, 1,800-point k-mesh for the optics, 40 empty bands): 3.6 min on 16 vCPUs (Intel Xeon).", "r²SCAN single point with independent-particle optics (6 atoms, 80 k-points, 40 empty bands, k·p interpolation between the k-points): 8.4 min on 4 vCPUs (Intel Xeon).", "Together these used 16 vCPU-hours."]}}